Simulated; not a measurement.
{"formula": "LiMnO4·3H2O", "space_group": "P6_3mc", "property": "dielectric response", "method": {"name": "r²SCAN perturbation theory for the field, and r²SCAN+rVV10 finite displacements for the vibrations, at 0 K", "program": "dft", "known_error": "In our tests against measurements, in r²SCAN, electronic permittivities under 5, in transition metals' compounds, were typically 10% off (4 crystals), and static ones under 20 were 4% off (85, mostly measured at room temperature), but no tested crystal was molecular or hydrogen-bonded."}, "notes": ["Harmonic stretches of bonds to H lie several per cent above the real ones.", "Any group that turns in the real crystal, and would add to the static permittivity, is held here in one orientation.", "The indices and the reflectance, at normal incidence, hold well below the gap and above the vibrations, and the polarisability is by Clausius and Mossotti's relation. A single permittivity is a mean over directions, and the single index and the reflectance follow from the mean electronic permittivity. The principal indices are listed lowest first, and the birefringence is their spread.", "Tensors have x along a and y in the plane of a and b, and a Born tensor is that of the atom at its site's listed position, with a row for each direction of the field. An element's sites are numbered in the structure's order.", "The listed frequencies are harmonic, at Γ and transverse, with each degenerate set given once. Stability away from Γ wasn't calculated.", "The static permittivity is for a cell that keeps its shape, so it leaves out any part from a piezoelectric strain.", "The remaining notes are on the crystal's structure and ground state.", "The gap in r²SCAN+rVV10 is typically 20 to 30% too narrow, by our tests."], "values": {"static_permittivity": 6.09, "electronic_permittivity": 2.95, "ionic_permittivity": 3.14, "refractive_index": 1.72, "principal_refractive_indices": [1.67, 1.742, 1.742], "birefringence": 0.072, "reflectance_below_the_gap": 0.07, "electronic_polarisability_Å3_per_formula_unit": 12.3, "static_permittivity_tensor": [[6.05, 0, 0], [0, 6.05, 0], [0, 0, 6.16]], "electronic_permittivity_tensor": [[3.03, 0, 0], [0, 3.03, 0], [0, 0, 2.79]], "born_charges_e": [{"site": "Li", "mean": 1.09, "tensor": [[1.09, 0, 0], [0, 1.09, 0], [0, 0, 1.08]]}, {"site": "Mn", "mean": 2.65, "tensor": [[2.73, 0, 0], [0, 2.73, 0], [0, 0, 2.49]]}, {"site": "O1", "mean": -0.88, "tensor": [[-0.32, 0, 0], [0, -0.32, 0], [0, 0, -2.01]]}, {"site": "O2", "mean": -1.03, "tensor": [[-0.94, -0.19, 0.06], [-0.19, -1.16, -0.04], [-0.04, 0.02, -1.0]]}, {"site": "O3", "mean": -1.07, "tensor": [[-1.83, 0.79, -0.41], [0.79, -0.92, 0.24], [-0.43, 0.25, -0.47]]}, {"site": "H", "mean": 0.58, "tensor": [[0.93, -0.21, -0.14], [0.02, 0.34, -0.05], [0.07, 0.05, 0.47]]}], "infrared_active_frequencies_cm-1": [74, 129, 154, 165, 223, 307, 323, 367, 386, 406, 422, 473, 501, 599, 670, 933, 962, 981, 1622, 1646, 3592, 3620, 3637], "permittivity_that_each_adds": [0.11, 0.32, 0.33, 0.17, 0.45, 0.02, 0.16, 0.0, 0.01, 0.02, 0.04, 0.01, 0.77, 0.47, 0.01, 0.0, 0.15, 0.05, 0.02, 0.0, 0.0, 0.0, 0.04], "other_optical_frequencies_cm-1": [85, 88, 95, 105, 110, 173, 185, 202, 206, 238, 239, 282, 292, 385, 405, 416, 422, 434, 462, 469, 510, 543, 630, 684, 693, 932, 983, 999, 1627, 1689, 3582, 3601, 3634, 3636, 3639], "highest_polar_longitudinal_frequency_cm-1": 3679}, "structure": {"cell": {"a": 7.6, "c": 5.236}, "sites": [["Li", "2a", 0, 0, 0], ["Mn", "2b", "1/3", "2/3", 0.2407], ["O", "2b", "1/3", "2/3", 0.9378], ["O", "6c", 0.1233, 0.8767, 0.7491], ["O", "6c", 0.4481, 0.5519, 0.3411], ["H", "12d", 0.0663, 0.3357, 0.763]], "relaxed_in": "r²SCAN+rVV10", "starting_structure": "a calculated one from the Materials Project"}, "ground_state": {"method": "r²SCAN+rVV10", "program": "dft", "energy_above_hull_meV_per_atom": 46, "magnetic_order": "none"}, "notes_on_the_results": {"notes": ["Of the 3.14 that the ions add to the mean permittivity, 0.77 comes from the vibration at 501 cm⁻¹ (kinetic energy 91% H), 0.47 from that at 599 cm⁻¹ (62% H, 21% Li and 16% O) and 0.45 from that at 223 cm⁻¹ (75% O and 21% H). The lowest vibration that adds 0.1 or more is at 74 cm⁻¹ (73% O and 15% Mn), and adds 0.11. The polar vibrations' mean frequency, weighted by what each adds and taken over inverse squares, is 205 cm⁻¹.", "The lowest optical vibration's kinetic energy is 73% O and 15% Mn, and the highest one's 92% H."]}, "run_times": {"this_property": ["r²SCAN+rVV10 finite-difference Γ-point phonons with their ground state (30 atoms, 80 k-points): 2.9 min on 16 vCPUs (Intel Xeon).", "r²SCAN DFPT permittivity and Born charges with their ground state (30 atoms, 80 k-points, further k-points of its own for the field's response): 18 s on 16 vCPUs (AMD EPYC).", "Together these used 51 vCPU-minutes."]}}